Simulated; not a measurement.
{"film": "amorphous In–Zn oxide (In:Zn = 1:3)", "defect": "one added O", "series": "Added O atoms in amorphous In–Zn oxide (In:Zn = 1:3), from site to site", "method": "Plane-wave PAW DFT in our DFT code, at the one k-point (¼, ¼, ¼) and at the film's own fixed lattice. r²SCAN found the structures, with the middle of a smooth cutoff at 330 eV in the searches and then at 540 eV. HSE06, DD-PBE0 and HISS are single points at those structures, at 510 eV. DD-PBE0 has 1/ε∞ = 0.252 of exact exchange, by the film's calculated ε∞, and HISS is a double range-separated hybrid. An even number of electrons was relaxed without spin, and then tested for a lower magnetic state in r²SCAN, but in the hybrids only at a peroxide's saddles with a narrow gap. \"HSE06, relaxed\" is no single point, but has each structure converged again in HSE06. At each charge DFT relaxed starting structures about the site. Where a first round of those gave a form of the wanted sort, with an even number of electrons, a learned potential proposed more. The lowest form of that sort was taken, which needn't be the lowest in the cell. Where hops were searched, it then settled, step by step, into any lower minimum that it reaches with its charge kept, either over less than 0.2 eV or, if that minimum is no hop away, by a way no higher than its lowest hop. The film wasn't annealed about it. At −2 the added O is an oxide ion like the rest, and is taken to be the one that is left over when all O are matched to the perfect film's sites by the least movement. At 0 two O are bonded, as a peroxide. The first starts lay within about 3.5 Å of the chosen O, and were followed wherever they relaxed to. The charge −1, which has one hole within 4.2 Å of the added O, was searched from their forms. A single hole counts as trapped if two atoms have at least 0.45 of its spin in r²SCAN, by Hirshfeld's moments. r²SCAN tends to spread a hole, and to distort the film too little about it. It may find none where a hybrid would, and the hybrids' single points may bind one too weakly. That, or a missed form, would make the correlation energy U too low. So a hole was also relaxed in HSE06 directly, with the metals pushed back from one O near the defect, and the spin set there. It began from r²SCAN's lowest minimum, or from the form with no hole, and r²SCAN's starts may include its result. In \"HSE06, relaxed\", levels and comparisons between sites take the lower of the two forms, unless that hole went over 4.2 Å away. Where it's over 0.1 eV the lower, those comparisons leave out the other methods' values that involve this charge, as a film's means always do. They leave out those values in every method where HSE06's hole didn't stay at the defect, and r²SCAN's lies over 0.2 eV above one that spread or went elsewhere. A formation energy has the Fermi level at the same method's conduction edge, counts O from ½O₂ at rest, and has Kumagai and Oba's correction for a charge's images. A level (q/q′) is the Fermi level at which those charges' lowest forms tie. Unless they say otherwise, levels are counted from the same method's conduction edge in the perfect cell, with its atoms at rest, so a positive one is in the band. The valence edge is that cell's highest filled level, and a level under it means that the holes would rather be in the band. Two charges' forms may lie at different places, and what is calculated from both then includes the energy of that move. The edges are from a 2×2×2 mesh through Γ. Electrons that spread over more than a quarter of the atoms are the band's, and give no value. Atoms' charges and spins, lengths and harmonic wavenumbers are r²SCAN's, the last with all but the defect's own atoms held. A free energy adds the ideal gases, those atoms' modes and an O₂'s spin states, less the chosen O's three modes for each O of the film that those atoms include or replace, and no other change in the film's vibrations or edges. To see whether the glass itself had relaxed, each of r²SCAN's forms was undone and relaxed, which can miss a gain. A form one hop away wasn't, and may include one. It's the end of a hop that was recorded, and others may end lower. In, Ga and Zn count as bonded to O, F or N within 2.65, 2.35 and 2.5 Å, and to Cl within 0.35 more. Two anions are bonded within 2.1 Å, or 2.3 with Cl. A metal's count of O leaves out an added O₂. Its bond to O is broken or made if it passes that length by 0.15 Å on both sides. Coordinates are in Å from the middle of the defect's anions, or from the O that has most of a lone hole, as are a form's distances to the chosen site and to other forms. The film's change leaves out any atom that is added or taken out, with its bonds.", "film's_making": "The film is modelled by 7 cubic, periodic and stoichiometric cells of 153 atoms, with no surface and no hydrogen of their own. A learned potential cooled each from a melt, at 30 K/ps from 1,900 to 700 K, at no pressure. Most compositions were cooled more slowly, but those like this one then tend to crystallise. 3 more of this film's cells were dropped for beginning to crystallise. r²SCAN relaxed the cells to zero pressure, though a cube keeps a shear stress of about 1 GPa, and aged them: it put a vacancy (neutral, and +2) or a proton at each O, or a hydride beside each metal atom, relaxed, undid that and relaxed again, and kept any form that was over 0.04 eV lower with no O–O or metal–metal bond. A wider search can still find lower ones. A sputtered or ALD film isn't made so, and its structure may differ.", "known_errors": "At 30 sites of ten such defects in three compositions, r²SCAN's search was repeated with up to twice the starts and other random shakes. Of their 55 forms, 51 kept their energy within 0.05 eV. The other four differed by 0.3 to 0.5 eV (20 to 35% of r²SCAN's mean gap), two each way, so a search can miss a lower form. In cells four times as large, relaxed again in r²SCAN at the lower cutoff and with no new search, 55 formation energies moved by 0.13 eV, and 39 levels by 0.12 (root mean squares; both about 9% of that gap). Those of charged added O, of two holes and of two trapped electrons moved by up to 0.5. At the same structures, 16 r²SCAN levels differed in VASP by 0.04 eV, and 47 formation energies by 0.08 (root mean squares; 3 and 6% of that gap). From each method's conduction edge, 27 two-electron levels of added O, and of N, F or Cl in an O's place, lay on average 0.60 eV higher in r²SCAN than in the RPA with G₀W₀'s edge, and 0.42 higher in HSE06 (20 and 14% of G₀W₀'s gap). DD-PBE0's and HISS's differed from the RPA's by 2 and 4% of it (root mean squares).", "lab_check": "No energy or level of this defect in an amorphous film was compared with a measurement, so those and their trends with composition are unchecked. We found no sound measured energy of a peroxide of In, Ga or Zn. In crystals, the enthalpies of making Li₂O₂, SrO₂ and BaO₂ from their metals' oxides and O₂ were compared with measured ones, at 298 K and with r²SCAN's harmonic modes. HSE06's were too high by 0.29 eV for each added O (a root mean square; 49% of their size), which misses our bar of 0.2 eV, DD-PBE0's by 49%, HISS's by 41% and r²SCAN's by 27%. HSE06's changes between metals were off by 17% of the measured changes, within our bar of 50%. HSE06's gap of amorphous InGaZnO₄ is 21% under measured ones, and DD-PBE0's and HISS's are 8 to 9% over.", "cell": {"atoms": "In18 Zn54 O81", "side_Å": 12.35, "film's_density_g/cm³": 6.03}, "site": "cell 1, site 129, an O that was chosen at random, apart from its cell's others", "cell's_gap_eV": {"r²SCAN": 0.95, "HSE06": 2.07, "DD-PBE0": 2.78, "HISS": 2.97, "HSE06, relaxed": 2.12}, "calculated_static_permittivity_in_the_correction": 13.3, "charges": [{"charge": "0", "starting_structures": "48", "it_is": "a peroxide ion", "bonds": ["O–O at 1.485 Å"], "its_anions": [{"atom": "O", "its_metals_(and_how_many_O_each_has)": "Zn at 1.95 Å (4 O), In at 2.21 Å (7 O)", "Bader_charge_e": -0.71}, {"atom": "O", "its_metals_(and_how_many_O_each_has)": "Zn at 1.95 Å (4 O), Zn at 2.06 Å (5 O)", "Bader_charge_e": -0.72}], "from_the_chosen_site_Å": 3.38, "film's_change": {"furthest_move": "O by 0.71 Å", "move_over_0.5_Å": "1 O and 1 Zn", "bonds_broken": "2 Zn–O", "bonds_made": "1 In–O and 2 Zn–O"}, "atoms_within_3.5_Å_xyz": "O 0.38 0.11 0.63; O -0.38 -0.10 -0.63; Zn 0.65 -0.66 -2.18; Zn 2.25 0.66 0.56; In -1.27 -0.23 2.06; Zn -1.86 1.32 -0.89; Zn 0.70 -2.57 0.15; O -0.96 -2.33 1.07; O -2.20 1.47 1.08; O 1.84 -2.03 -1.34; O -0.43 2.72 -1.58; O -2.69 -0.38 -1.87; In -2.56 -2.03 -0.41; O 3.06 0.57 -1.25; In 1.63 2.43 -1.86", "its_own_atoms'_wavenumbers_cm⁻¹": [870, 538, 458, 293, 229, 160], "formation_energy_eV": {"r²SCAN": 0.4, "HSE06": 0.56, "DD-PBE0": 0.55, "HISS": 0.41, "HSE06, relaxed": 0.55}, "to_add_for_a_free_energy_eV": {"against": "0.2 bar of O₂"}}, {"charge": "−1", "starting_structures": "14, of which 5 spread the hole over many atoms", "its_anions": [{"atom": "O", "its_metals_(and_how_many_O_each_has)": "Zn at 1.92 Å (5 O), In at 2.10 Å (6 O), In at 2.11 Å (6 O), Zn at 2.12 Å (5 O)", "Bader_charge_e": -1.13, "spin": 0.28}], "atoms_with_at_least_0.1_of_the_hole's_spin": [{"atom": "O", "its_metals_(and_how_many_O_each_has)": "Zn at 1.91 Å (4 O), Zn at 1.99 Å (4 O), Zn at 2.05 Å (5 O), In at 2.35 Å (6 O)", "Bader_charge_e": -1.14, "spin": 0.28, "is_the_defect's_own_atom": false}, {"atom": "O", "its_metals_(and_how_many_O_each_has)": "Zn at 1.92 Å (5 O), In at 2.10 Å (6 O), In at 2.11 Å (6 O), Zn at 2.12 Å (5 O)", "Bader_charge_e": -1.13, "spin": 0.28, "from_the_first_Å": 2.39, "is_the_defect's_own_atom": true}], "from_the_chosen_site_Å": 3.78, "film's_change": {"furthest_move": "Zn by 0.75 Å", "move_over_0.5_Å": "1 Zn, 1 In and 1 O", "bonds_broken": "2 In–O and 1 Zn–O", "bonds_made": "2 In–O and 2 Zn–O"}, "atoms_within_3.5_Å_xyz": "O 0.00 0.00 0.00; Zn 0.93 0.88 -1.43; In -1.91 0.87 0.04; In 1.32 -0.89 1.39; Zn -0.33 -1.61 -1.33; O 2.19 0.94 0.19; O -2.19 -1.23 -0.65; O 1.67 -1.94 -0.46; O -1.84 -0.13 1.94; O -1.08 1.48 -2.00; O 0.51 -0.76 -2.86; O -0.08 -2.58 1.66; Zn -1.98 -2.02 1.23; O -1.16 2.49 1.45; Zn -0.63 1.12 2.83; O 1.09 0.18 3.21", "formation_energy_eV": {"r²SCAN": 0.67, "HSE06": 1.04, "DD-PBE0": 0.74, "HISS": 0.56, "HSE06, relaxed": 0.94}, "of_which_the_images'_correction_in_r²SCAN_eV": 0.09, "the_hole_as_it_relaxed_in_HSE06_directly,_with_that_method's_lengths_and_spins": {"its_anions": [{"atom": "O", "its_metals_(and_how_many_O_each_has)": "Zn at 1.93 Å (4 O), Zn at 2.01 Å (5 O), In at 2.28 Å (6 O)", "spin": 0.46}], "atoms_with_at_least_0.1_of_the_hole's_spin": [{"atom": "O", "its_metals_(and_how_many_O_each_has)": "Zn at 1.91 Å (4 O), Zn at 2.02 Å (4 O), In at 2.14 Å (6 O)", "spin": 0.46, "is_the_defect's_own_atom": false}, {"atom": "O", "its_metals_(and_how_many_O_each_has)": "Zn at 1.93 Å (4 O), Zn at 2.01 Å (5 O), In at 2.28 Å (6 O)", "spin": 0.46, "from_the_first_Å": 2.13, "is_the_defect's_own_atom": true}], "from_the_chosen_site_Å": 3.94, "from_the_other_charges'_forms_Å": {"0": 1.1, "−2": 3.1}, "film's_change": {"furthest_move": "O by 1.14 Å", "move_over_0.5_Å": "1 O and 3 Zn", "bonds_broken": "1 In–O and 4 Zn–O", "bonds_made": "2 In–O and 4 Zn–O"}, "formation_energy_eV": {"HSE06, relaxed": 0.94}}}, {"charge": "−2", "starting_structures": "39", "it_is": "an oxide ion", "its_anions": [{"atom": "O", "its_metals_(and_how_many_O_each_has)": "Zn at 1.91 Å (5 O), Zn at 2.01 Å (5 O), In at 2.05 Å (6 O), In at 2.10 Å (6 O)", "Bader_charge_e": -1.28}], "from_the_chosen_site_Å": 3.79, "film's_change": {"furthest_move": "Zn by 0.82 Å", "move_over_0.5_Å": "1 Zn, 1 In and 4 O", "bonds_broken": "2 In–O and 1 Zn–O", "bonds_made": "2 In–O and 2 Zn–O"}, "atoms_within_3.5_Å_xyz": "O 0.00 0.00 0.00; Zn 1.11 0.88 -1.28; Zn -0.31 -1.53 -1.27; In -1.85 0.90 0.07; In 1.38 -0.74 1.40; O 2.32 0.98 0.35; O -2.22 -1.23 -0.60; O 1.78 -1.88 -0.37; O -1.81 -0.05 2.00; O -1.10 1.55 -1.99; O 0.61 -0.73 -2.80; Zn -1.91 -1.94 1.29; O -0.02 -2.50 1.73; O -1.07 2.54 1.50; Zn -0.58 1.18 2.88; O 1.14 0.26 3.29", "its_own_atoms'_wavenumbers_cm⁻¹": [658, 504, 414], "highest_filled_Kohn–Sham_level,_where_it's_over_the_valence_edge_and_lies_at_the_defect,_from_the_conduction_edge_eV": {"r²SCAN": -0.44, "HSE06": -1.54, "DD-PBE0": -2.24, "HISS": -2.42, "HSE06, relaxed": -1.58}, "formation_energy_eV": {"r²SCAN": 0.12, "HSE06": -0.08, "DD-PBE0": -0.72, "HISS": -1.19, "HSE06, relaxed": -0.12}, "of_which_the_images'_correction_in_r²SCAN_eV": 0.37, "to_add_for_a_free_energy_eV": {"against": "0.2 bar of O₂"}}], "between_the_charges'_forms_in_r²SCAN_Å": {"0 and −1": 2.3, "0 and −2": 2.3, "−1 and −2": 0.1}, "levels_from_the_conduction_edge_eV": {"(0/−2)": {"r²SCAN": -0.14, "HSE06": -0.32, "DD-PBE0": -0.63, "HISS": -0.8, "HSE06, relaxed": -0.34}, "(0/−1)": {"r²SCAN": 0.26, "HSE06": 0.48, "DD-PBE0": 0.18, "HISS": 0.14, "HSE06, relaxed": 0.39}, "(−1/−2)": {"r²SCAN": -0.54, "HSE06": -1.12, "DD-PBE0": -1.45, "HISS": -1.74, "HSE06, relaxed": -1.06}}, "those_levels_over_the_valence_edge_eV": {"(0/−2)": {"r²SCAN": 0.81, "HSE06": 1.75, "DD-PBE0": 2.14, "HISS": 2.17, "HSE06, relaxed": 1.78}, "(0/−1)": {"r²SCAN": 1.21, "HSE06": 2.55, "DD-PBE0": 2.96, "HISS": 3.11, "HSE06, relaxed": 2.51}, "(−1/−2)": {"r²SCAN": 0.41, "HSE06": 0.95, "DD-PBE0": 1.32, "HISS": 1.23, "HSE06, relaxed": 1.06}}, "correlation_energy_U,_the_second_electron's_level_less_the_first's_eV": {"r²SCAN": -0.81, "HSE06": -1.6, "DD-PBE0": -1.64, "HISS": -1.88, "HSE06, relaxed": -1.45}, "stablest_of_these_charges_at_the_conduction_edge,_before_any_hop": {"r²SCAN": "−2", "HSE06": "−2", "DD-PBE0": "−2", "HISS": "−2", "HSE06, relaxed": "−2"}, "those_methods_agree_on_it": true, "notes": ["At charge −1, the film doesn't go back once the defect is undone, but in r²SCAN stays 0.10 eV over where it began.", "At charge −2, the film doesn't go back once the defect is undone, but in r²SCAN stays 0.10 eV over where it began."], "note_on_the_runs": "A run of rough relaxations has up to four, with the time of all and the steps of the longest.", "run_times": ["rough r²SCAN relaxations of a search, in our DFT code, 44 runs (153 to 154 atoms): 106 to 1,512 s each on 4 vCPUs (AMD EPYC, Intel Xeon).", "relaxations with a learned potential, and not DFT, 2 runs (154 atoms): 7 s each on one shared H100.", "r²SCAN relaxation and single point, in our DFT code, 7 runs (153 to 154 atoms): 125 to 626 s each on 8 vCPUs (AMD EPYC, Intel Xeon).", "single points in HSE06, DD-PBE0, HISS, with the search for lower states, in our DFT code, 3 runs (154 atoms): 646 to 1,330 s each on 16 vCPUs (AMD EPYC).", "HSE06 relaxation and single point, in our DFT code, 4 runs (154 atoms): 475 to 1,391 s each on 16 vCPUs (AMD EPYC, Intel Xeon).", "r²SCAN force constants by finite differences, in our DFT code, 4 runs (153 to 154 atoms): 203 to 471 s each on 8 vCPUs (AMD EPYC, Intel Xeon).", "single points in HSE06, DD-PBE0, HISS, with the search for lower states, in our DFT code, 2 runs (154 atoms): 92 to 129 s each on one H100.", "HSE06 relaxation and single point, in our DFT code, 3 runs (154 atoms): 44 to 71 s each on one H100.", "the molecule O₂ in each method, in our DFT code (2 atoms): 72 s on one H200.", "rough r²SCAN relaxations of a search, in our DFT code (153 atoms): 41 s on 8 vCPUs (AMD EPYC).", "r²SCAN relaxation and single point, in our DFT code (153 atoms): 15 s on one H200.", "single points in HSE06, DD-PBE0, HISS, with the search for lower states, in our DFT code (153 atoms): 46 s on one H200.", "HSE06 relaxation and single point, in our DFT code (153 atoms): 18 s on one H200.", "single points in r²SCAN, HSE06, DD-PBE0, HISS, with the search for lower states, in our DFT code (153 atoms): 107 s on one H200.", "single points in HSE06, with the search for lower states, in our DFT code (153 atoms): 33 s on one H200."]}